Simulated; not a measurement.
{"formula": "SrIrGe3", "space_group": "I4mm", "property": "phonon-limited electrical resistivity", "method": {"name": "Harmonic phonons and their coupling to the electrons by linear response in r²SCAN, without spin–orbit coupling, and then the Boltzmann equation, whose result our own script scales to the converged plasma energy", "program": "dft", "known_error": "In our tests it gave 0.35 to 1.6 times the measured resistivities of 37 compounds, and typically 0.85 times."}, "notes": ["The mesh of phonons stands for a supercell 13 Å wide. The electrons' smearing of 0.4 eV, with which the phonons were calculated, can hide a weak charge-density wave. For the sums over the Fermi surface, the phonons and their coupling were interpolated onto a much denser mesh.", "The resistivity that is given without an axis is the inverse of the conductivity's mean over directions, the mean free path is a mean too, and the plasma energy a root mean square.", "Spin–orbit coupling is left out, which may matter with Ir.", "In our tests on 20 superconductors, λ in r²SCAN was typically 1.5 times the value inferred from experiment."], "caution": "Some of these results are doubtful; see the notes after them.", "structure": {"cell": {"a": 4.48, "c": 10.097}, "sites": [["Sr", "2a", 0, 0, 0], ["Ir", "2a", 0, 0, 0.3499], ["Ge", "2a", 0, 0, 0.5879], ["Ge", "4b", 0, 0.5, 0.2462]], "relaxed_in": "r²SCAN", "starting_structure": "a calculated one from the Materials Project"}, "values": {"resistivity_300K_microohm_cm": 28, "resistivity_by_axis_300K_microohm_cm": {"a": 33, "c": 22}, "resistivity_rise_300K_percent_per_K": 0.36, "resistivity_77K_microohm_cm": 4.9, "resistivity_of_8nm_wire_along_best_of_three_axes_300K_microohm_cm": 34, "current_weighted_mean_free_path_300K_nm": 8.1, "drude_lifetime_300K_fs": 10, "electronic_thermal_conductivity_by_wiedemann_franz_300K_W_per_m_K": 26, "plasma_energy_eV": 4.1, "plasma_energy_by_axis_eV": {"a": 3.7, "c": 4.7}, "root_mean_square_fermi_speed_1e6_m_per_s": 0.64, "states_of_both_spins_at_fermi_level_per_eV_per_atom": 0.32, "electron_phonon_coupling_lambda": 0.43, "transport_electron_phonon_coupling": 0.41, "phonon_energy_below_which_half_of_the_transport_coupling_lies_meV": 14, "phonon_energy_below_which_half_of_the_resistivity_at_77K_lies_meV": 13}, "ground_state": {"method": "r²SCAN", "program": "dft", "energy_above_hull_meV_per_atom": 0, "magnetic_order": "none"}, "notes_on_the_results": {"notes": ["In μΩ cm, the resistivity is 1207 times the transport coupling, λ_tr, over the square of the plasma energy in eV, times 0.97 for how fully 300 K excites the phonons, and times 0.98 for the rest: the current favours the states that scatter least, and the bands change within kT of the Fermi level. The rise with temperature and the value at 77 K are by Ziman's formula, which at 77 K lay 10 to 80% above the full Boltzmann equation in our tests.", "The wire is a square one along c, the best of three directions at right angles, whose walls scatter every electron diffusely. Wires in other directions may differ: in our two tests on cubic metals, they gave up to 7% more in NiAl, and about twice as much in ReO₃.", "The mean free path isn't scaled to the converged plasma energy, and its convergence with the mesh for the Fermi surface wasn't checked. With an eighth of the points on the mesh for the Fermi surface, the resistivity comes out within 1%, and the wire's differs by under 1%. The full mesh's density of states is within 3% of the converged one. The phonons' own mesh wasn't refined. At q = (0.5, 0, 0.5) in the reciprocal axes of the cell that is given, where a distortion would double the primitive cell, the phonons are merely interpolated, so an instability there could be missed."]}, "run_times": {"this_property": ["r²SCAN single point, 2 runs (5 atoms): 8 s (5×5×5 k-mesh) and 19 s (864 k-points) on 4 vCPUs (Intel Xeon).", "r²SCAN relaxation (5 atoms, 400 k-points, 3 steps): 18 s on 4 vCPUs (Intel Xeon).", "r²SCAN DFPT electron–phonon coupling with its ground state, Boltzmann resistivity and Eliashberg equations (5 atoms, 432 k-points, 16-point q-mesh, 8,192-point fine k- and q-mesh): 47 min on 16 vCPUs (Intel Xeon).", "Together these used 12 vCPU-hours."]}}